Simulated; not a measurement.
{"formula": "La2AuO4", "space_group": "Cmce", "property": "Mössbauer parameters", "of": {"nucleus": "197Au"}, "method": {"name": "r²SCAN", "program": "dft", "known_error": "Those of linear gold(I) were 11 to 38% too small, and those of square-planar gold(III) up to 1.9 mm/s off, most of all where the measured one is near zero."}, "notes": ["Spin–orbit coupling is left out, which can move the gradients at and beside Au. In our tests it moved some heavy elements' by next to nothing, and Bi's in Bi₂Se₃ by over half."], "values": {"sites": {"Au": {"isomer_shift_mm_per_s": null, "quadrupole_splitting_mm_per_s": 3.37, "Vzz_1e21_V_per_m2": 31.8, "asymmetry": 0.01, "Vzz_axis": "along a"}}}, "structure": {"cell": {"a": 12.644, "b": 5.9, "c": 5.897}, "sites": [["La", "8d", 0.3454, 0, 0], ["Au", "4a", 0, 0, 0], ["O", "8e", 0.25, 0.2412, 0.25], ["O", "8f", 0, 0.203, 0.7032]], "relaxed_in": "r²SCAN", "starting_structure": "a calculated one from the Alexandria database"}, "ground_state": {"method": "r²SCAN", "program": "dft", "energy_above_hull_meV_per_atom": 81, "magnetic_order": "none"}, "notes_on_the_results": {"notes": ["The parameters are for atoms at rest. Velocities are for the γ ray of 77.3 keV. The splitting has the sign of eQVzz, for the ground level's tabulated quadrupole moment Q of +547 mb (Stone, IAEA, INDC(NDS)-0833, 2021).", "At Au the isomer shift comes out as −0.37 mm/s.", "By Löwdin's projections in the DFT code, Au's d orbitals hold 9.31 electrons, and dxy + dx²−y² − (dxz + dyz)/2 − dz² is −0.32, with z along the axis of Vzz. These counts move charge from anions to cations, so they compare only between sites with like neighbours, and to about 0.03 electron. A positive imbalance makes Vzz more positive, but uneven p orbitals, which aren't counted, often outweigh it.", "The isomer shift is against a source in Pt, from the density at the nucleus by a straight line that is fitted to the measured shifts of 12 sites. It misses those by nearly a fifth of their range, so the shift isn't given as a value."]}, "run_times": {"this_property": ["r²SCAN single point with electric field gradients (14 atoms, 896 k-points): 2.0 min on 4 vCPUs (Intel Xeon).", "r²SCAN single point with electric field gradients on a coarser k-mesh as a check (14 atoms, 420 k-points): 48 s on 4 vCPUs (Intel Xeon).", "r²SCAN single point (14 atoms, 420 k-points): 12 s on 16 vCPUs (AMD EPYC).", "Together these used 15 vCPU-minutes."]}}